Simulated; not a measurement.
{"formula": "RaPdTeO6", "space_group": "P312", "property": "spin–orbit splittings at the band edges", "method": {"name": "r²SCAN with spin–orbit coupling", "program": "dft", "known_error": "In our tests on 11 semiconductors with no atom heavier than tellurium, r²SCAN's split-off energies were typically 5% under the measured ones (in Carrier and Wei, arXiv:cond-mat/0403409), while its gaps are usually too narrow, and its spin splittings have had only one test against measurement (Sakano et al., arXiv:1205.3005)."}, "notes": ["The bands, and so the gap, were made self-consistent with spin–orbit coupling, with no atom moved.", "Coordinates of k are in the reciprocal axes of the conventional cell.", "The remaining notes are on the crystal's structure and ground state.", "Nearly all the compounds of Ra from which the hull is built are copies of like elements' compounds, so a missing competing phase is likelier than usual.", "In our tests on compounds of Rh, Ir, Pd, Pt or Au with oxygen or a halogen, the gap in r²SCAN was typically 30 to 50% narrower than HSE06's, which may itself be too wide."], "values": {"r²SCAN_gap_without_the_coupling_eV": 1.97, "r²SCAN_gap_with_the_coupling_eV": 1.92, "valence_top_at": "near k = (0.67, −0.33, 0.02)", "conduction_bottom_at": "near k = (0.67, −0.33, 0.02)", "valence_spin_splitting_meV": 110, "conduction_spin_splitting_meV": 12}, "structure": {"cell": {"a": 5.234, "c": 6.027}, "sites": [["Ra", "1a", 0, 0, 0], ["Pd", "1d", "1/3", "2/3", 0.5], ["Te", "1f", "2/3", "1/3", 0.5], ["O", "6l", 0.3817, 0.0096, 0.6818]], "relaxed_in": "r²SCAN", "starting_structure": "a guess, made by putting other elements into another crystal's structure, with its cell estimated from like compounds, by learned potentials and a fit to DFT's volumes"}, "ground_state": {"method": "r²SCAN", "program": "dft", "energy_above_hull_meV_per_atom": 0, "magnetic_order": "none"}, "notes_on_the_results": {"notes": ["Without the coupling, neither edge is a threefold level that lies clear of the other bands, so no split-off energy is given.", "Spins at the valence edge: the band's two branches lie 114 meV apart, with their spins along [0 0 1]. The edge is a valley away from the k-points at which time reversal makes them meet, so it has no linear coefficient. Of such points the band comes nearest to the edge at M, 149 meV lower, near which its branches part by 2αk, with α of 0.25 eV Å roughly along [0 1 0] and next to nothing across it.", "Spins at the conduction edge: the band's two branches lie 12 meV apart, with their spins along [0 0 1]. The edge is a valley away from the k-points at which time reversal makes them meet, so it has no linear coefficient. Of such points the band comes nearest to the edge at L, 200 meV higher, near which its branches part by 2αk, with α of 0.16 eV Å along [0 3 −2] and next to nothing across it."]}, "run_times": {"this_property": ["r²SCAN+SOC single point with band energies (9 atoms, 81 k-points, with a search for the band edges over many further k-points): 1.7 min on 16 vCPUs (Intel Xeon)."]}}